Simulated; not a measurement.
{"property": "core-level binding energies and their shifts (XPS)", "surface": "Ir(111), with a quarter layer of O in fcc hollows (2×2)", "species": "SiH3Cl (chlorosilane), adsorbed whole. Its Cl is bonded to 1 Ir of the surface.", "structure_from": "r²SCAN+rVV10 in our DFT code relaxed it, after a search with a learned potential. It's the lowest structure found in which the adsorbate stays whole, but the search also met a lower product of a reaction. In that functional it lies at -0.73 eV from the clean slab and the free adsorbate.", "series": ["Core levels after adsorption of the chlorosilanes on Ir(111), with a quarter layer of O in fcc hollows (2×2), changing the number of Cl"], "slab": "The slab was cut from the bulk crystal, with 4 atomic layers. The lowest 2 are held at the bulk's places. Here its cell has 64 Ir, 4 O, Si, 3 H and Cl in all, on 1.02 nm², which makes 0.98 of the added species per nm².", "definition": "A binding energy is the energy that takes one electron out of that atom's core shell, with the other electrons relaxed and the nuclei held, as in the main line of an X-ray photoelectron spectrum (XPS). It counts from the Fermi level. For a shift from a gas, the clean face's work function is added. A shift is this line less the other, so that a positive one is a higher binding energy. Its initial-state part is the change in the depth of the shell's Kohn–Sham level without a hole, and its final-state part is the rest, which is negative where the hole is better screened. Satellites, multiplets and vibrations are left out.", "method": "Plane-wave PAW DFT in VASP 6.6.1, in r²SCAN, RPBE and PBEsol, all on that one structure, with a cutoff of 450 eV, real-space projectors, Gaussian smearing of 0.15 eV, a shifted 3×3 mesh, and the Coulomb kernel cut off across the vacuum. The PAW files are Ir, O, Si_GW, H and Cl_GW. Each energy is the difference of two self-consistent total energies, with and without the hole (ΔSCF). The hole is spherical and has no spin, and the rest of the core is frozen. The runs have no spin. The electron goes to the Fermi level. Our own classical correction, for a charge and its mirror image with the calculated dipole, takes out the repulsion of the hole's periodic images. Charges are Bader's, from critic2, and count the hole's own. They're only a rough guide to a shift, since a hole makes its atom's basin swell, and the border between two atoms of one element moves easily. So a species' gain of Bader electrons overstates what the hole draws from the slab, most of all where its atom is bonded to the surface. A bond here is a distance within about 0.4 Å of the sum of two covalent radii.", "scale": "The calculation gives only differences, so each functional is made to match one measured line of each element, which no shift depends on: Si 2p3/2 at 107.1 eV in SiH4 gas (our estimate from the 107.3 eV that Ozaki et al., 2016 give for Si 2p, which we take for the doublet's centre); Cl 2p3/2 at 207.39 eV in HCl gas (as given by Beach, 1985); Ir 4f7/2 at 60.8 eV from the Fermi level in iridium (as given by the X-Ray Data Booklet).", "known_errors": "Our lab check was on faces of metals, clean and with atoms or small molecules. r²SCAN missed 19 measured shifts of the substrate's own top atoms by 0.07 eV on average, or 20% of their mean size (RPBE by 0.06 eV and PBEsol by 0.06 eV), and by 0.1 at most, and had the right sign in 15 of the 15 of 0.2 eV or more. It missed 34 binding energies by 0.20 eV on average, or 0.05% (RPBE by 0.26 eV and PBEsol by 0.27 eV), and by 0.7 at most. In a change of those from one species or surface to another it missed by 0.29 eV, or 23% of the changes' mean size. That met our own marks. It had no case like this one, with such a species on this sort of substrate, so these values' errors may be larger. On the molecules by which we chose the PAW files, r²SCAN's shifts differed on average from those of all-electron PySCF, whose whole core relaxes, by 0.18 eV for Si (7%; 6 molecules; 0.11 eV in the final-state part alone) and 0.09 eV for Cl (3%; 7 molecules; 0.03 eV in the final-state part alone). No all-electron calculation has tested the frozen core of Ir. In tests on Al, Cu or Ru, a line moved by 0.02 eV on average and 0.07 at most with the holes twice as far apart, at the same coverage (6 holes, in PBEsol); by 0.01 eV on average and 0.02 at most with a finer k-mesh (6 holes, in PBEsol); by 0.04 eV on average and 0.14 at most with a cutoff of 600 eV and exact projectors (6 holes, in r²SCAN). At the top of a tall species the holes' distance moved one by 0.11 eV. No thicker slab of a metal was tested. No shift of a surface species from a free molecule was checked against measurements, and such a one also has the error of the face's vacuum level. The lines are for this coverage, and include the field of the species in the other cells. In three PBEsol tests outside metals, a quarter of the coverage moved a line by 0.14 to 0.37 eV, or 14 to 27% of the species' change to the vacuum level. A line also depends on its structure: bonds 0.02 Å shorter moved one molecule's Hf 4f by 0.22 eV.", "substrate": {"about": "Its own lines are of a hole in a supercell of 64 atoms of the bulk crystal, at the slab's calculated lattice. The scales' crystals have lattices of their own, so even a pure metal's line can differ a little from the one that sets its scale.", "binding_energy_eV": {"Ir 4f7/2": {"r²SCAN": 60.81, "RPBE": 60.81, "PBEsol": 60.81}}, "clean_face's_work_function_eV": {"r²SCAN": 5.71, "RPBE": 5.47, "PBEsol": 5.73}, "work_function_with_the_species_in_r²SCAN_eV": 4.95}, "lines": [{"line": "Si 2p3/2", "atom": "Si1", "which_is": "Si in SiH3Cl, bonded to 3 H and Cl", "atoms_like_it_with_itself": 1, "bond_lengths_ang": {"H": [1.47, 1.47, 1.48], "Cl": [2.11]}, "height_over_the_clean_face's_outermost_heavy_atom_ang": 2.3, "binding_energy_eV": {"r²SCAN": 101.15, "RPBE": 101.13, "PBEsol": 101.03}, "shifts": [{"from": "free SiH3Cl's Si bonded to 3 H and Cl", "eV": {"r²SCAN": -1.18, "RPBE": -1.37, "PBEsol": -1.23}, "initial-state_part_in_r²SCAN_eV": 1.08, "final-state_part_in_r²SCAN_eV": -2.26}], "in_r²SCAN": {"bader_charge_without_and_with_the_hole_e": [2.64, 1.64], "species'_gain_of_bader_electrons_with_the_hole": 0.53, "correction_for_the_hole's_images_already_included_eV": -0.08}}, {"line": "Cl 2p3/2", "atom": "Cl2", "which_is": "Cl in SiH3Cl, bonded to Si, and to Ir of the surface", "atoms_like_it_with_itself": 1, "bond_lengths_ang": {"Si": [2.11], "surface Ir": [2.55]}, "height_over_the_clean_face's_outermost_heavy_atom_ang": 1.4, "binding_energy_eV": {"r²SCAN": 199.62, "RPBE": 199.65, "PBEsol": 199.61}, "shifts": [{"from": "free SiH3Cl's Cl bonded to Si", "eV": {"r²SCAN": -0.93, "RPBE": -1.1, "PBEsol": -0.94}, "initial-state_part_in_r²SCAN_eV": 1.87, "final-state_part_in_r²SCAN_eV": -2.8}], "in_r²SCAN": {"bader_charge_without_and_with_the_hole_e": [-0.66, -0.07], "species'_gain_of_bader_electrons_with_the_hole": 0.38, "correction_for_the_hole's_images_already_included_eV": -0.06}}, {"line": "Ir 4f7/2", "atom": "Ir3", "which_is": "surface Ir bonded to 9 Ir, and to Cl of the species", "atoms_like_it_with_itself": 1, "bond_lengths_ang": {"Ir": "2.72 to 2.73", "species Cl": [2.55]}, "height_over_the_clean_face's_outermost_heavy_atom_ang": -1.2, "binding_energy_eV": {"r²SCAN": 60.32, "RPBE": 60.32, "PBEsol": 60.37}, "shifts": [{"from": "the substrate's own line", "eV": {"r²SCAN": -0.49, "RPBE": -0.49, "PBEsol": -0.44}, "initial-state_part_in_r²SCAN_eV": -0.5, "final-state_part_in_r²SCAN_eV": 0.01}], "in_r²SCAN": {"bader_charge_without_and_with_the_hole_e": [0.03, -0.13], "correction_for_the_hole's_images_already_included_eV": 0.0}}], "agreement_of_the_functionals": {"shifts_whose_sign_they_agree_on": 3, "shifts_whose_sign_they_disagree_on": 0, "their_mean_span": "0.14 eV, or 16% of the shifts' mean size"}, "clean_face's_top_atoms'_binding_energies_in_r²SCAN_eV": ["Ir bonded to O and 9 Ir, 1.2 Å deep: 60.71", "Ir bonded to 9 Ir, 1.3 Å deep: 60.08", "Ir bonded to 12 Ir, 3.4 Å deep: 60.88"], "structure": {"about": "In Å, with z along the outward normal. The atoms with lines are numbered, and the rest of the species and the slab's nearest atoms follow.", "cell_ang": [[10.844, 0.0, 0.0], [-5.422, 9.391, 0.0], [0.0, 0.0, 22.0]], "atoms": ["Si1 0.00 0.00 0.00", "Cl2 1.64 0.94 -0.95", "Ir3 1.54 0.89 -3.50", "H -1.23 0.72 -0.38", "H -0.01 -1.42 -0.39", "H 0.33 0.18 1.43", "O 1.55 -2.24 -2.30", "O -1.16 2.46 -2.30", "Ir 1.55 -0.67 -5.73", "Ir 0.20 1.67 -5.74", "Ir 2.90 1.67 -5.73", "Ir 0.12 -1.43 -3.50", "Ir -1.18 0.82 -3.50", "Ir 2.97 -1.44 -3.51", "Ir 0.25 3.29 -3.51", "Ir 4.27 0.82 -3.51", "Ir 2.84 3.28 -3.50", "O 4.25 2.45 -2.30"]}, "run_times": ["the ground state of a slab in VASP, in PBEsol and then RPBE and then r²SCAN (73 atoms): 4,362 s on 16 vCPUs (Intel Xeon).", "a core hole of a slab in VASP, in PBEsol and then RPBE and then r²SCAN, 3 runs (73 atoms): 3,559 to 6,392 s each on 16 vCPUs (AMD EPYC, Intel Xeon)."]}